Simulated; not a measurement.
{"formula": "Ca11Al14O32", "space_group": "C2", "property": "Raman spectrum", "method": {"name": "harmonic modes at Γ, from force constants, Born charges and Raman tensors by perturbation theory in r²SCAN, with Placzek's formula for a powder's areas at 532 nm and 300 K, off resonance", "program": "The DFT code, with our own scripts for the modes, their symmetries and their areas", "known_error": "In our tests on 40 insulators, half of 110 measured Raman lines were met within 1.4%, and nine in ten within 7%; the line of largest area was the one that is measured strongest in 8 of 10 crystals (whose spectra we took from memory), and no efficiency was set against a measured one."}, "notes": ["Strongest means of largest area. Widths aren't calculated, and a narrow line may stand taller.", "Only a few kinds of bond are examined in naming a mode's motion, so it may also stretch others.", "Stability away from Γ wasn't calculated.", "The remaining notes are on the crystal's structure and ground state.", "The gap in r²SCAN is typically 20 to 30% too narrow, by our tests."], "values": {"lines_allowed_by_symmetry": 168, "strongest_line_cm-1": 521, "strongest_line_percent_of_area": 10, "strongest_line_efficiency_1e-9_per_cm_per_sr": 6.3, "total_efficiency_1e-9_per_cm_per_sr": 63, "lines": [{"frequency_cm-1": 87, "symmetry": "B", "area_percent_of_strongest": 2, "kinetic_energy_and_motion": "O 60%, Ca 21%, Al 19%"}, {"frequency_cm-1": 99, "symmetry": "A", "area_percent_of_strongest": 5, "kinetic_energy_and_motion": "O 48%, Ca 36%, Al 16%"}, {"frequency_cm-1": 99, "symmetry": "B", "area_percent_of_strongest": "<1", "kinetic_energy_and_motion": "O 53%, Ca 30%, Al 17%"}, {"frequency_cm-1": 117, "symmetry": "B", "area_percent_of_strongest": "<1", "kinetic_energy_and_motion": "O 57%, Al 22%, Ca 21%"}, {"frequency_cm-1": 117, "symmetry": "A", "area_percent_of_strongest": 16, "kinetic_energy_and_motion": "O 59%, Al 24%, Ca 16%"}, {"frequency_cm-1": 123, "symmetry": "A", "area_percent_of_strongest": 7, "kinetic_energy_and_motion": "Ca 45%, O 43%"}, {"frequency_cm-1": 125, "symmetry": "B", "area_percent_of_strongest": 4, "kinetic_energy_and_motion": "Ca 48%, O 40%"}, {"frequency_cm-1": 134, "symmetry": "B", "area_percent_of_strongest": 2, "kinetic_energy_and_motion": "O 53%, Al 25%, Ca 22%"}, {"frequency_cm-1": 135, "symmetry": "A", "area_percent_of_strongest": 27, "kinetic_energy_and_motion": "Ca 44%, O 38%, Al 18%"}, {"frequency_cm-1": 139, "symmetry": "B", "area_percent_of_strongest": 8, "kinetic_energy_and_motion": "Ca 43%, O 42%"}, {"frequency_cm-1": 142, "symmetry": "B", "area_percent_of_strongest": 2, "kinetic_energy_and_motion": "O 58%, Al 23%, Ca 19%"}, {"frequency_cm-1": 143, "symmetry": "A", "area_percent_of_strongest": 10, "kinetic_energy_and_motion": "Ca 56%, O 28%, Al 16%"}, {"frequency_cm-1": 149, "symmetry": "A", "area_percent_of_strongest": 1, "kinetic_energy_and_motion": "O 44%, Ca 42%"}, {"frequency_cm-1": 152, "symmetry": "B", "area_percent_of_strongest": "<1", "kinetic_energy_and_motion": "Ca 53%, O 34%"}, {"frequency_cm-1": 153, "symmetry": "A", "area_percent_of_strongest": 13, "kinetic_energy_and_motion": "Ca 59%, O 27%"}, {"frequency_cm-1": 155, "symmetry": "B", "area_percent_of_strongest": 3, "kinetic_energy_and_motion": "Ca 48%, O 32%, Al 20%"}, {"frequency_cm-1": 158, "symmetry": "A", "area_percent_of_strongest": 6, "kinetic_energy_and_motion": "O 43%, Ca 39%, Al 18%"}, {"frequency_cm-1": 161, "symmetry": "B", "area_percent_of_strongest": 4, "kinetic_energy_and_motion": "Ca 53%, O 36%"}, {"frequency_cm-1": 166, "symmetry": "A", "area_percent_of_strongest": 11, "kinetic_energy_and_motion": "Ca 45%, O 37%, Al 18%"}, {"frequency_cm-1": 170, "symmetry": "A", "area_percent_of_strongest": 8, "kinetic_energy_and_motion": "Ca 63%, O 24%"}, {"frequency_cm-1": 172, "symmetry": "B", "area_percent_of_strongest": 11, "kinetic_energy_and_motion": "Ca 59%, O 28%"}, {"frequency_cm-1": 175, "symmetry": "B", "area_percent_of_strongest": 10, "kinetic_energy_and_motion": "Ca 52%, O 34%"}, {"frequency_cm-1": 175, "symmetry": "A", "area_percent_of_strongest": 7, "kinetic_energy_and_motion": "Ca 68%, O 24%"}, {"frequency_cm-1": 178, "symmetry": "B", "area_percent_of_strongest": 5, "kinetic_energy_and_motion": "Ca 62%, O 28%"}, {"frequency_cm-1": 179, "symmetry": "A", "area_percent_of_strongest": 7, "kinetic_energy_and_motion": "Ca 59%, O 29%"}, {"frequency_cm-1": 183, "symmetry": "B", "area_percent_of_strongest": 4, "kinetic_energy_and_motion": "Ca 42%, O 40%, Al 18%"}, {"frequency_cm-1": 185, "symmetry": "B", "area_percent_of_strongest": 1, "kinetic_energy_and_motion": "Ca 59%, O 30%"}, {"frequency_cm-1": 185, "symmetry": "A", "area_percent_of_strongest": 8, "kinetic_energy_and_motion": "Ca 50%, O 36%"}, {"frequency_cm-1": 187, "symmetry": "A", "area_percent_of_strongest": 5, "kinetic_energy_and_motion": "Ca 48%, O 37%, Al 16%"}, {"frequency_cm-1": 187, "symmetry": "B", "area_percent_of_strongest": 2, "kinetic_energy_and_motion": "Ca 59%, O 32%"}, {"frequency_cm-1": 194, "symmetry": "B", "area_percent_of_strongest": 2, "kinetic_energy_and_motion": "O 46%, Ca 44%"}, {"frequency_cm-1": 195, "symmetry": "A", "area_percent_of_strongest": 9, "kinetic_energy_and_motion": "Ca 57%, O 38%"}, {"frequency_cm-1": 200, "symmetry": "B", "area_percent_of_strongest": "<1", "kinetic_energy_and_motion": "Ca 61%, O 31%"}, {"frequency_cm-1": 203, "symmetry": "A", "area_percent_of_strongest": 7, "kinetic_energy_and_motion": "O 51%, Al 25%, Ca 24%"}, {"frequency_cm-1": 205, "symmetry": "B", "area_percent_of_strongest": "<1", "kinetic_energy_and_motion": "Ca 62%, O 29%"}, {"frequency_cm-1": 209, "symmetry": "A", "area_percent_of_strongest": 7, "kinetic_energy_and_motion": "Ca 62%, O 31%"}, {"frequency_cm-1": 214, "symmetry": "B", "area_percent_of_strongest": 11, "kinetic_energy_and_motion": "O 56%, Ca 35%"}, {"frequency_cm-1": 214, "symmetry": "A", "area_percent_of_strongest": 6, "kinetic_energy_and_motion": "O 52%, Ca 32%, Al 17%"}, {"frequency_cm-1": 216, "symmetry": "B", "area_percent_of_strongest": 2, "kinetic_energy_and_motion": "O 54%, Ca 34%"}, {"frequency_cm-1": 221, "symmetry": "B", "area_percent_of_strongest": 4, "kinetic_energy_and_motion": "Ca 46%, O 44%"}, {"frequency_cm-1": 221, "symmetry": "A", "area_percent_of_strongest": 3, "kinetic_energy_and_motion": "Ca 40%, O 40%, Al 20%"}, {"frequency_cm-1": 227, "symmetry": "B", "area_percent_of_strongest": 4, "kinetic_energy_and_motion": "O 54%, Ca 30%, Al 16%"}, {"frequency_cm-1": 232, "symmetry": "A", "area_percent_of_strongest": 12, "kinetic_energy_and_motion": "O 53%, Ca 32%, Al 15%"}, {"frequency_cm-1": 234, "symmetry": "B", "area_percent_of_strongest": 10, "kinetic_energy_and_motion": "O 63%, Al 19%, Ca 18%"}, {"frequency_cm-1": 236, "symmetry": "A", "area_percent_of_strongest": 5, "kinetic_energy_and_motion": "O 51%, Ca 31%, Al 18%"}, {"frequency_cm-1": 238, "symmetry": "B", "area_percent_of_strongest": 6, "kinetic_energy_and_motion": "Ca 53%, O 36%"}, {"frequency_cm-1": 241, "symmetry": "A", "area_percent_of_strongest": 15, "kinetic_energy_and_motion": "O 49%, Ca 41%"}, {"frequency_cm-1": 245, "symmetry": "A", "area_percent_of_strongest": 2, "kinetic_energy_and_motion": "O 52%, Ca 35%"}, {"frequency_cm-1": 249, "symmetry": "B", "area_percent_of_strongest": 5, "kinetic_energy_and_motion": "O 48%, Ca 32%, Al 20%"}, {"frequency_cm-1": 253, "symmetry": "A", "area_percent_of_strongest": 12, "kinetic_energy_and_motion": "O 51%, Ca 38%"}, {"frequency_cm-1": 254, "symmetry": "A", "area_percent_of_strongest": 34, "kinetic_energy_and_motion": "O 48%, Ca 42%"}, {"frequency_cm-1": 256, "symmetry": "B", "area_percent_of_strongest": 4, "kinetic_energy_and_motion": "Ca 62%, O 26%"}, {"frequency_cm-1": 259, "symmetry": "B", "area_percent_of_strongest": 4, "kinetic_energy_and_motion": "Ca 52%, O 40%"}, {"frequency_cm-1": 261, "symmetry": "A", "area_percent_of_strongest": 4, "kinetic_energy_and_motion": "Ca 45%, O 42%"}, {"frequency_cm-1": 263, "symmetry": "B", "area_percent_of_strongest": 10, "kinetic_energy_and_motion": "Ca 52%, O 41%"}, {"frequency_cm-1": 264, "symmetry": "A", "area_percent_of_strongest": 10, "kinetic_energy_and_motion": "O 55%, Ca 27%, Al 18%"}, {"frequency_cm-1": 265, "symmetry": "B", "area_percent_of_strongest": 8, "kinetic_energy_and_motion": "Ca 48%, O 44%"}, {"frequency_cm-1": 268, "symmetry": "B", "area_percent_of_strongest": 3, "kinetic_energy_and_motion": "O 51%, Ca 44%"}, {"frequency_cm-1": 271, "symmetry": "A", "area_percent_of_strongest": 9, "kinetic_energy_and_motion": "O 58%, Ca 21%, Al 21%"}, {"frequency_cm-1": 271, "symmetry": "B", "area_percent_of_strongest": 5, "kinetic_energy_and_motion": "O 67%, Ca 19%"}, {"frequency_cm-1": 275, "symmetry": "B", "area_percent_of_strongest": 9, "kinetic_energy_and_motion": "O 59%, Ca 27%"}, {"frequency_cm-1": 275, "symmetry": "A", "area_percent_of_strongest": 9, "kinetic_energy_and_motion": "O 52%, Ca 34%"}, {"frequency_cm-1": 279, "symmetry": "A", "area_percent_of_strongest": 6, "kinetic_energy_and_motion": "O 45%, Ca 37%, Al 18%"}, {"frequency_cm-1": 283, "symmetry": "A", "area_percent_of_strongest": 9, "kinetic_energy_and_motion": "O 62%, Al 23%"}, {"frequency_cm-1": 284, "symmetry": "B", "area_percent_of_strongest": 7, "kinetic_energy_and_motion": "O 59%, Ca 28%"}, {"frequency_cm-1": 286, "symmetry": "B", "area_percent_of_strongest": 4, "kinetic_energy_and_motion": "O 57%, Ca 28%"}, {"frequency_cm-1": 290, "symmetry": "B", "area_percent_of_strongest": 2, "kinetic_energy_and_motion": "O 57%, Ca 26%, Al 17%"}, {"frequency_cm-1": 291, "symmetry": "A", "area_percent_of_strongest": 6, "kinetic_energy_and_motion": "O 70%, Ca 16%"}, {"frequency_cm-1": 292, "symmetry": "A", "area_percent_of_strongest": 5, "kinetic_energy_and_motion": "O 80%"}, {"frequency_cm-1": 301, "symmetry": "B", "area_percent_of_strongest": 10, "kinetic_energy_and_motion": "O 57%, Ca 24%, Al 18%"}, {"frequency_cm-1": 304, "symmetry": "A", "area_percent_of_strongest": 12, "kinetic_energy_and_motion": "O 69%, Al 23%"}, {"frequency_cm-1": 306, "symmetry": "B", "area_percent_of_strongest": 4, "kinetic_energy_and_motion": "O 65%, Al 20%, Ca 16%"}, {"frequency_cm-1": 308, "symmetry": "A", "area_percent_of_strongest": 9, "kinetic_energy_and_motion": "O 76%"}, {"frequency_cm-1": 311, "symmetry": "A", "area_percent_of_strongest": 38, "kinetic_energy_and_motion": "O 76%"}, {"frequency_cm-1": 313, "symmetry": "B", "area_percent_of_strongest": 3, "kinetic_energy_and_motion": "O 67%, Al 19%"}, {"frequency_cm-1": 318, "symmetry": "A", "area_percent_of_strongest": 18, "kinetic_energy_and_motion": "O 81%"}, {"frequency_cm-1": 322, "symmetry": "B", "area_percent_of_strongest": 3, "kinetic_energy_and_motion": "O 58%, Al 27%, Ca 16%"}, {"frequency_cm-1": 331, "symmetry": "B", "area_percent_of_strongest": 6, "kinetic_energy_and_motion": "O 60%, Al 25%, Ca 15%"}, {"frequency_cm-1": 335, "symmetry": "B", "area_percent_of_strongest": 6, "kinetic_energy_and_motion": "O 60%, Ca 20%, Al 19%"}, {"frequency_cm-1": 335, "symmetry": "A", "area_percent_of_strongest": 25, "kinetic_energy_and_motion": "O 77%"}, {"frequency_cm-1": 338, "symmetry": "A", "area_percent_of_strongest": 5, "kinetic_energy_and_motion": "O 58%, Al 26%, Ca 16%"}, {"frequency_cm-1": 342, "symmetry": "B", "area_percent_of_strongest": 3, "kinetic_energy_and_motion": "O 60%, Al 22%, Ca 18%"}, {"frequency_cm-1": 344, "symmetry": "A", "area_percent_of_strongest": 2, "kinetic_energy_and_motion": "O 55%, Al 29%, Ca 17%"}, {"frequency_cm-1": 348, "symmetry": "B", "area_percent_of_strongest": 1, "kinetic_energy_and_motion": "O 50%, Al 27%, Ca 23%"}, {"frequency_cm-1": 348, "symmetry": "A", "area_percent_of_strongest": 3, "kinetic_energy_and_motion": "O 53%, Al 26%, Ca 21%"}, {"frequency_cm-1": 355, "symmetry": "B", "area_percent_of_strongest": "<1", "kinetic_energy_and_motion": "O 51%, Al 30%, Ca 19%"}, {"frequency_cm-1": 363, "symmetry": "B", "area_percent_of_strongest": 2, "kinetic_energy_and_motion": "O 59%, Al 37%"}, {"frequency_cm-1": 371, "symmetry": "A", "area_percent_of_strongest": 11, "kinetic_energy_and_motion": "O 73%, Al 22%"}, {"frequency_cm-1": 374, "symmetry": "B", "area_percent_of_strongest": "<1", "kinetic_energy_and_motion": "O 64%, Al 31%"}, {"frequency_cm-1": 383, "symmetry": "B", "area_percent_of_strongest": "<1", "kinetic_energy_and_motion": "O 71%, Al 23%"}, {"frequency_cm-1": 384, "symmetry": "A", "area_percent_of_strongest": 2, "kinetic_energy_and_motion": "O 77%, Al 20%"}, {"frequency_cm-1": 388, "symmetry": "A", "area_percent_of_strongest": 2, "kinetic_energy_and_motion": "O 68%, Al 29%"}, {"frequency_cm-1": 392, "symmetry": "A", "area_percent_of_strongest": 4, "kinetic_energy_and_motion": "O 80%, Al 16%"}, {"frequency_cm-1": 396, "symmetry": "B", "area_percent_of_strongest": "<1", "kinetic_energy_and_motion": "O 67%, Al 28%"}, {"frequency_cm-1": 398, "symmetry": "A", "area_percent_of_strongest": 4, "kinetic_energy_and_motion": "O 82%"}, {"frequency_cm-1": 401, "symmetry": "B", "area_percent_of_strongest": "<1", "kinetic_energy_and_motion": "O 66%, Al 31%"}, {"frequency_cm-1": 402, "symmetry": "B", "area_percent_of_strongest": "<1", "kinetic_energy_and_motion": "O 76%, Al 20%"}, {"frequency_cm-1": 405, "symmetry": "A", "area_percent_of_strongest": "<1", "kinetic_energy_and_motion": "O 79%, Al 15%"}, {"frequency_cm-1": 411, "symmetry": "B", "area_percent_of_strongest": "<1", "kinetic_energy_and_motion": "O 76%, Al 19%"}, {"frequency_cm-1": 412, "symmetry": "A", "area_percent_of_strongest": "<1", "kinetic_energy_and_motion": "O 66%, Al 32%"}, {"frequency_cm-1": 413, "symmetry": "B", "area_percent_of_strongest": "<1", "kinetic_energy_and_motion": "O 74%, Al 25%"}, {"frequency_cm-1": 415, "symmetry": "A", "area_percent_of_strongest": 1, "kinetic_energy_and_motion": "O 64%, Al 33%"}, {"frequency_cm-1": 422, "symmetry": "B", "area_percent_of_strongest": "<1", "kinetic_energy_and_motion": "O 74%, Al 23%"}, {"frequency_cm-1": 428, "symmetry": "B", "area_percent_of_strongest": 2, "kinetic_energy_and_motion": "O 74%, Al 23%"}, {"frequency_cm-1": 430, "symmetry": "A", "area_percent_of_strongest": 2, "kinetic_energy_and_motion": "O 76%, Al 22%"}, {"frequency_cm-1": 434, "symmetry": "A", "area_percent_of_strongest": 2, "kinetic_energy_and_motion": "O 78%, Al 21%"}, {"frequency_cm-1": 439, "symmetry": "B", "area_percent_of_strongest": 3, "kinetic_energy_and_motion": "O 77%, Al 19%"}, {"frequency_cm-1": 440, "symmetry": "A", "area_percent_of_strongest": 6, "kinetic_energy_and_motion": "O 78%, Al 19%"}, {"frequency_cm-1": 446, "symmetry": "A", "area_percent_of_strongest": 3, "kinetic_energy_and_motion": "O 76%, Al 22%"}, {"frequency_cm-1": 451, "symmetry": "A", "area_percent_of_strongest": 10, "kinetic_energy_and_motion": "O 62%, Al 32%"}, {"frequency_cm-1": 453, "symmetry": "B", "area_percent_of_strongest": 3, "kinetic_energy_and_motion": "O 60%, Al 36%"}, {"frequency_cm-1": 464, "symmetry": "B", "area_percent_of_strongest": 1, "kinetic_energy_and_motion": "O 63%, Al 31%"}, {"frequency_cm-1": 498, "symmetry": "B", "area_percent_of_strongest": "<1", "kinetic_energy_and_motion": "O 55%, Al 41%"}, {"frequency_cm-1": 508, "symmetry": "A", "area_percent_of_strongest": 44, "kinetic_energy_and_motion": "O 64%, Al 33%"}, {"frequency_cm-1": 513, "symmetry": "B", "area_percent_of_strongest": "<1", "kinetic_energy_and_motion": "O 56%, Al 41%"}, {"frequency_cm-1": 521, "symmetry": "A", "area_percent_of_strongest": 100, "kinetic_energy_and_motion": "O 67%, Al 31%"}, {"frequency_cm-1": 533, "symmetry": "A", "area_percent_of_strongest": 13, "kinetic_energy_and_motion": "O 59%, Al 39%"}, {"frequency_cm-1": 542, "symmetry": "A", "area_percent_of_strongest": 10, "kinetic_energy_and_motion": "O 61%, Al 37%"}, {"frequency_cm-1": 565, "symmetry": "A", "area_percent_of_strongest": 5, "kinetic_energy_and_motion": "O 56%, Al 43%"}, {"frequency_cm-1": 566, "symmetry": "B", "area_percent_of_strongest": 5, "kinetic_energy_and_motion": "O 57%, Al 42%"}, {"frequency_cm-1": 576, "symmetry": "B", "area_percent_of_strongest": 2, "kinetic_energy_and_motion": "Al 51%, O 47%"}, {"frequency_cm-1": 578, "symmetry": "B", "area_percent_of_strongest": 2, "kinetic_energy_and_motion": "O 56%, Al 43%"}, {"frequency_cm-1": 579, "symmetry": "A", "area_percent_of_strongest": 2, "kinetic_energy_and_motion": "Al 53%, O 46%"}, {"frequency_cm-1": 589, "symmetry": "B", "area_percent_of_strongest": 2, "kinetic_energy_and_motion": "Al 53%, O 46%"}, {"frequency_cm-1": 590, "symmetry": "A", "area_percent_of_strongest": 1, "kinetic_energy_and_motion": "O 68%, Al 32%"}, {"frequency_cm-1": 602, "symmetry": "B", "area_percent_of_strongest": 2, "kinetic_energy_and_motion": "Al 67%, O 32%; stretches Al–O"}, {"frequency_cm-1": 602, "symmetry": "A", "area_percent_of_strongest": 1, "kinetic_energy_and_motion": "Al 67%, O 32%; stretches Al–O"}, {"frequency_cm-1": 606, "symmetry": "B", "area_percent_of_strongest": 1, "kinetic_energy_and_motion": "Al 66%, O 33%; stretches Al–O"}, {"frequency_cm-1": 613, "symmetry": "A", "area_percent_of_strongest": "<1", "kinetic_energy_and_motion": "Al 68%, O 31%; stretches Al–O"}, {"frequency_cm-1": 618, "symmetry": "B", "area_percent_of_strongest": "<1", "kinetic_energy_and_motion": "Al 70%, O 28%; stretches Al–O"}, {"frequency_cm-1": 624, "symmetry": "B", "area_percent_of_strongest": "<1", "kinetic_energy_and_motion": "Al 64%, O 34%; stretches Al–O"}, {"frequency_cm-1": 629, "symmetry": "A", "area_percent_of_strongest": 1, "kinetic_energy_and_motion": "Al 65%, O 34%; stretches Al–O"}, {"frequency_cm-1": 633, "symmetry": "A", "area_percent_of_strongest": 1, "kinetic_energy_and_motion": "Al 67%, O 32%; stretches Al–O"}, {"frequency_cm-1": 636, "symmetry": "B", "area_percent_of_strongest": "<1", "kinetic_energy_and_motion": "Al 55%, O 44%; stretches Al–O"}, {"frequency_cm-1": 649, "symmetry": "A", "area_percent_of_strongest": 2, "kinetic_energy_and_motion": "Al 72%, O 27%; stretches Al–O"}, {"frequency_cm-1": 678, "symmetry": "B", "area_percent_of_strongest": "<1", "kinetic_energy_and_motion": "Al 69%, O 30%; stretches Al–O"}, {"frequency_cm-1": 766, "symmetry": "B", "area_percent_of_strongest": 8, "kinetic_energy_and_motion": "O 58%, Al 41%; stretches Al–O"}, {"frequency_cm-1": 766, "symmetry": "A", "area_percent_of_strongest": 24, "kinetic_energy_and_motion": "O 65%, Al 34%; stretches Al–O"}, {"frequency_cm-1": 780, "symmetry": "A", "area_percent_of_strongest": 20, "kinetic_energy_and_motion": "O 63%, Al 37%; stretches Al–O"}, {"frequency_cm-1": 784, "symmetry": "B", "area_percent_of_strongest": 6, "kinetic_energy_and_motion": "O 59%, Al 41%; stretches Al–O"}, {"frequency_cm-1": 805, "symmetry": "B", "area_percent_of_strongest": "<1", "kinetic_energy_and_motion": "O 74%, Al 26%; stretches Al–O"}, {"frequency_cm-1": 812, "symmetry": "A", "area_percent_of_strongest": "<1", "kinetic_energy_and_motion": "O 75%, Al 25%; stretches Al–O"}, {"frequency_cm-1": 812, "symmetry": "B", "area_percent_of_strongest": "<1", "kinetic_energy_and_motion": "O 67%, Al 33%; stretches Al–O"}, {"frequency_cm-1": 815, "symmetry": "B", "area_percent_of_strongest": "<1", "kinetic_energy_and_motion": "O 71%, Al 29%; stretches Al–O"}, {"frequency_cm-1": 823, "symmetry": "A", "area_percent_of_strongest": 3, "kinetic_energy_and_motion": "O 66%, Al 34%; stretches Al–O"}, {"frequency_cm-1": 824, "symmetry": "B", "area_percent_of_strongest": 2, "kinetic_energy_and_motion": "O 74%, Al 26%; stretches Al–O"}, {"frequency_cm-1": 831, "symmetry": "B", "area_percent_of_strongest": 2, "kinetic_energy_and_motion": "O 74%, Al 26%; stretches Al–O"}, {"frequency_cm-1": 835, "symmetry": "A", "area_percent_of_strongest": 1, "kinetic_energy_and_motion": "O 73%, Al 27%; stretches Al–O"}, {"frequency_cm-1": 840, "symmetry": "A", "area_percent_of_strongest": 2, "kinetic_energy_and_motion": "O 72%, Al 28%; stretches Al–O"}, {"frequency_cm-1": 847, "symmetry": "A", "area_percent_of_strongest": 2, "kinetic_energy_and_motion": "O 72%, Al 28%; stretches Al–O"}, {"frequency_cm-1": 847, "symmetry": "B", "area_percent_of_strongest": 1, "kinetic_energy_and_motion": "O 73%, Al 27%; stretches Al–O"}, {"frequency_cm-1": 848, "symmetry": "B", "area_percent_of_strongest": 1, "kinetic_energy_and_motion": "O 72%, Al 28%; stretches Al–O"}, {"frequency_cm-1": 855, "symmetry": "A", "area_percent_of_strongest": 1, "kinetic_energy_and_motion": "O 71%, Al 29%; stretches Al–O"}, {"frequency_cm-1": 875, "symmetry": "A", "area_percent_of_strongest": 2, "kinetic_energy_and_motion": "O 74%, Al 26%; stretches Al–O"}, {"frequency_cm-1": 878, "symmetry": "B", "area_percent_of_strongest": 1, "kinetic_energy_and_motion": "O 74%, Al 25%; stretches Al–O"}, {"frequency_cm-1": 879, "symmetry": "A", "area_percent_of_strongest": 2, "kinetic_energy_and_motion": "O 79%, Al 20%; stretches Al–O"}, {"frequency_cm-1": 888, "symmetry": "B", "area_percent_of_strongest": "<1", "kinetic_energy_and_motion": "O 77%, Al 23%; stretches Al–O"}, {"frequency_cm-1": 888, "symmetry": "A", "area_percent_of_strongest": 18, "kinetic_energy_and_motion": "O 81%, Al 18%; stretches Al–O"}, {"frequency_cm-1": 892, "symmetry": "B", "area_percent_of_strongest": "<1", "kinetic_energy_and_motion": "O 80%, Al 20%; stretches Al–O"}, {"frequency_cm-1": 895, "symmetry": "A", "area_percent_of_strongest": 12, "kinetic_energy_and_motion": "O 74%, Al 26%; stretches Al–O"}, {"frequency_cm-1": 898, "symmetry": "A", "area_percent_of_strongest": 8, "kinetic_energy_and_motion": "O 82%, Al 17%; stretches Al–O"}, {"frequency_cm-1": 905, "symmetry": "B", "area_percent_of_strongest": "<1", "kinetic_energy_and_motion": "O 75%, Al 25%; stretches Al–O"}, {"frequency_cm-1": 915, "symmetry": "B", "area_percent_of_strongest": "<1", "kinetic_energy_and_motion": "O 76%, Al 23%; stretches Al–O"}, {"frequency_cm-1": 924, "symmetry": "A", "area_percent_of_strongest": "<1", "kinetic_energy_and_motion": "O 74%, Al 25%; stretches Al–O"}, {"frequency_cm-1": 925, "symmetry": "A", "area_percent_of_strongest": 3, "kinetic_energy_and_motion": "O 79%, Al 21%; stretches Al–O"}, {"frequency_cm-1": 936, "symmetry": "B", "area_percent_of_strongest": 2, "kinetic_energy_and_motion": "O 73%, Al 27%; stretches Al–O"}, {"frequency_cm-1": 974, "symmetry": "A", "area_percent_of_strongest": 4, "kinetic_energy_and_motion": "O 77%, Al 22%; stretches Al–O"}, {"frequency_cm-1": 980, "symmetry": "B", "area_percent_of_strongest": 2, "kinetic_energy_and_motion": "O 77%, Al 23%; stretches Al–O"}], "optical_modes_by_where_symmetry_allows_them": {"Raman and infrared": "82A + 86B"}, "mean_electronic_permittivity": 2.55}, "structure": {"cell": {"a": 16.972, "b": 11.986, "c": 11.945, "beta": 134.74}, "sites": [["Ca", "2a", 0, 0, 0], ["Ca", "2a", 0, 0.4742, 0], ["Ca", "2b", 0, 0.7275, 0.5], ["Ca", "4c", 0.1124, 0.8637, 0.8609], ["Ca", "4c", 0.1338, 0.3558, 0.3882], ["Ca", "4c", 0.2477, 0.1111, 0.6321], ["Ca", "4c", 0.2499, 0.6098, 0.8871], ["Al", "2a", 0, 0.7359, 0], ["Al", "2b", 0, 0.9886, 0.5], ["Al", "4c", 0.017, 0.5936, 0.2498], ["Al", "4c", 0.0176, 0.1269, 0.2868], ["Al", "4c", 0.1255, 0.3592, 0.8735], ["Al", "4c", 0.2263, 0.8772, 0.2124], ["Al", "4c", 0.2325, 0.8434, 0.7496], ["Al", "4c", 0.2492, 0.6098, 0.6251], ["O", "4c", 0.0325, 0.2602, 0.7382], ["O", "4c", 0.0434, 0.4652, 0.8492], ["O", "4c", 0.0556, 0.6449, 0.1548], ["O", "4c", 0.0622, 0.0582, 0.4525], ["O", "4c", 0.0644, 0.6787, 0.748], ["O", "4c", 0.0683, 0.0458, 0.8844], ["O", "4c", 0.0948, 0.8274, 0.034], ["O", "4c", 0.1008, 0.8968, 0.6555], ["O", "4c", 0.1475, 0.5534, 0.436], ["O", "4c", 0.1497, 0.1633, 0.3613], ["O", "4c", 0.1805, 0.4235, 0.2456], ["O", "4c", 0.1918, 0.0145, 0.2232], ["O", "4c", 0.1926, 0.7106, 0.6571], ["O", "4c", 0.2148, 0.4128, 0.8607], ["O", "4c", 0.2174, 0.3052, 0.0659], ["O", "4c", 0.2189, 0.2957, 0.6302]], "relaxed_in": "r²SCAN", "starting_structure": "a calculated one from the Materials Project"}, "ground_state": {"method": "r²SCAN", "program": "dft", "energy_above_hull_meV_per_atom": 14, "magnetic_order": "none"}, "notes_on_the_results": {"notes": ["In the vibration at 521 cm⁻¹, with the largest move of an atom taken as 0.1 Å, the first-order changes of length include −0.02 to +0.07 Å for Al–O (1.70 to 1.79 Å long, and changing most at 1.78) and −0.10 to +0.02 Å for Ca–O (2.26 to 2.61 Å long, and changing most at 2.33).", "For the three strongest lines, the sites with at least 15% of the kinetic energy are: none in the A line at 521 cm⁻¹; none in the A line at 508 cm⁻¹; O12 (20%) in the A line at 311 cm⁻¹. An element's sites are numbered in the structure's order.", "Polar modes are given at their transverse frequencies, with only the Raman area that is scattered within about 15 cm⁻¹ of those. Their longitudinal and oblique waves scatter at other frequencies, up to 987 cm⁻¹, and are left out of the lines, the total and the shares."]}, "run_times": {"this_property": ["r²SCAN DFPT Γ-point phonons, permittivity and Born charges with their ground state (57 atoms, 16 k-points, further k-points of its own for the field's response): 6.4 min on 16 vCPUs (AMD EPYC).", "r²SCAN DFPT Raman tensors and χ⁽²⁾ with their ground state (57 atoms, 2×2×2 k-mesh, further k-points of its own for the field's response): 9.3 min on 16 vCPUs (Intel Xeon).", "Together these used 4.2 vCPU-hours."]}}